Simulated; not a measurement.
{"formula": "Y3O4Br", "space_group": "Cmcm", "property": "band gap", "method": {"name": "HSE06, without phonons or spin–orbit coupling, but for the values that name the coupling", "program": "dft"}, "values": {"band_gap_eV": 5.78, "gap_type": "direct", "valence_top_at": "Γ", "conduction_bottom_at": "Γ", "least_direct_gap_eV": 5.78, "band_gap_with_spin_orbit_eV": 5.78}, "structure": {"cell": {"a": 4.064, "b": 11.721, "c": 11.616}, "sites": [["Y", "4c", 0, 0.3819, 0.25], ["Y", "8f", 0, 0.3141, 0.603], ["O", "4c", 0, 0.5666, 0.25], ["O", "4c", 0, 0.809, 0.25], ["O", "8f", 0, 0.27, 0.0896], ["Br", "4a", 0, 0, 0]], "relaxed_in": "r²SCAN", "starting_structure": "a calculated one from the Materials Project"}, "ground_state": {"method": "r²SCAN", "program": "dft", "energy_above_hull_meV_per_atom": 0, "band_gap_eV": 4.97, "magnetic_order": "none"}, "notes_on_the_results": {"notes": ["Spin–orbit coupling doesn't change the gap in r²SCAN on this structure, and so is taken not to change HSE06's."], "on_the_method": {"known_error": "In our tests on crystals other than halides to which it gave 4 to 6 eV, HSE06 missed 14 measured band gaps by 0.4 eV on average, nearly always too narrow, and 28 edges of absorption by as much, either way."}}, "run_times": {"this_property": ["HSE06 single point with band energies (16 atoms, 24 k-points, bands at 4 k-points): 20 s on 16 vCPUs (AMD EPYC).", "r²SCAN+SOC single point with band energies (16 atoms, 40 k-points, with a search for the band edges over many further k-points): 17 s on 16 vCPUs (AMD EPYC).", "Together these used 9.9 vCPU-minutes.", "Of these, the runs added for a study of the band edges with spin–orbit coupling (methods run: r²SCAN+SOC) used 4.5 vCPU-minutes.", "A calculation may also rest on runs that weren't added for it."]}}